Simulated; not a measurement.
{"material": "P-3m1 Ta₂C(01-11) on Pnma Ni₂Si(100)", "family": "joints between two conductors", "design": {"substrate": "Ni2Si", "film": "Ta2C", "fit": 1}, "method": "One abrupt interface between two stoichiometric slabs in vacuum, at 0 K, with the film strained to the substrate. Indices are on the axes of each space group's standard setting. Each crystal was relaxed beforehand in r²SCAN+rVV10 in VASP. The learned potential PET-MAD ranked its faces and endings, and with D3 chose the arrangement, and but for magnetic metals and some other magnets set the film's thinning and inner displacements and each slab's far face, which DFT holds as they are. r²SCAN+rVV10 in our DFT code (PAW, 480 eV, dipole correction) relaxed up to 6 Å on each side of the interface, and the same atoms of each slab alone, for up to three pairs of endings. The values are those of the pair with the highest work of separation less the cost of its two cuts, which is the potential's less what the bare slabs gain in DFT.", "check_against_measurements": {"summary": "The works were compared with published values for 30 pairs. The 6 pairs of solid elements, whose values rest on estimated surface energies, were 0.27 J/m² off (root mean square), but the 24 of a metal on a carbide, nitride or boride, mostly measured as liquid drops and then raised by 28% (the median by which the solid metals' calculated surface energies exceed their liquids' measured surface tensions), were 1.3 J/m² too high on average, and their differences hardly beat predicting none (1.15 against 1.26 J/m²). The work functions of 41 faces, nearly all of elements, were 0.31 eV off, and 0.11 eV too low on average. Works between other compounds, and the distance, are unchecked. About a fifth of the library was added after this comparison: most of its magnets, ordered alloys and semimetals, every crystal of over 24 atoms, and those with Pr, Nd or a noble gas.", "properties": {"work of separation": {"bar": "missed, with an error in a change of 1.18 J/m², against a bar of 0.45 and 1.44 for predicting no change", "least_change_taken_as_resolved": "1.45 J/m²"}, "contact potential": {"bar": "missed, with an error in a change of 0.41 eV, against a bar of 0.30 and 0.82 for predicting no change", "least_change_taken_as_resolved": "0.45 eV"}}}, "warnings": ["Nothing tests how far the two crystals would react in time, or whether this interface could be grown. Other faces, endings or oxygen contents can give very different values."], "caution": "Some of these results are doubtful; see the notes after them.", "substrate": {"formula": "Ni2Si", "space_group": "Pnma", "lattice_lengths_A": [4.913, 3.698, 6.996], "face": "(100)", "cells_in_the_ending": 1, "outer_planes_before_relaxing": "Ni, Ni at 0.4 Å, NiSi at 1.1 Å, NiSi at 1.7 Å", "on_the_relaxed_bare_face": "each element's outermost atom lies at a depth of 0.0 Å for Ni and 0.8 Å for Si", "bare_work_function_eV": 4.57}, "film": {"formula": "Ta2C", "space_group": "P-3m1", "lattice_lengths_A": [3.103, 3.103, 4.935], "face": "(01-11)", "cells_in_the_ending": 1, "outer_planes_before_relaxing": "TaC, Ta at 0.4 Å, TaC at 2.5 Å, Ta at 2.7 Å", "on_the_relaxed_bare_face": "each element's outermost atom lies at a depth of 0.0 Å for C and 0.1 Å for Ta", "note": "The lattice lengths are the unstrained crystal's, and the bare levels the strained film's.", "bare_work_function_eV": 4.55}, "fit": "6 cells of Ta₂C(01-11) on 4 of Ni₂Si(100), with [1-101] along [010], in 103.5 Å² and 210 atoms; the film is strained by +3.3% and −4.2% in the plane and +0.0% along its normal", "values": {"work_of_separation_J_per_m2": 3.99, "shortest_distance_across_A": 1.83, "contact_potential_eV": -0.02}, "standard_errors": {}, "definitions": {"work_of_separation_J_per_m2": "The energy to part the interface into two relaxed slabs, with the film still strained.", "shortest_distance_across_A": "The shortest distance between an atom of the substrate and one of the film.", "contact_potential_eV": "The film's work function less the substrate's, on the bare faces that join."}, "search": ["the learned potential PET-MAD, with D3's dispersion, relaxed 48 placings of 3 pairs of endings, and has a work of separation of 4.35 J/m² for this one", "Ni₂Si ends, before relaxing and in one cell of its face, in Ni, Ni at 0.4 Å, NiSi at 1.1 Å, NiSi at 1.7 Å", "Ta₂C ends, before relaxing and in one cell of its face, in TaC, Ta at 0.4 Å, TaC at 2.5 Å, Ta at 2.7 Å"], "other_endings": ["in the same DFT with Ni₂Si ending in NiSi, NiSi at 0.7 Å, Ni at 1.4 Å, Ni at 1.8 Å, which ranks 0.32 J/m² behind: contact potential −0.09 eV and work of separation 3.68 J/m², with a bare work function of 4.64 eV for Ni₂Si and C–Si nearest across (its joined cell's furthest atom, of Ni, moved 1.37 Å; less sure, for a rearranged joined cell)", "in the same DFT with Ni₂Si ending in Ni, NiSi at 0.7 Å, NiSi at 1.3 Å, Ni at 2.0 Å, which ranks 0.38 J/m² behind: contact potential −0.28 eV and work of separation 3.52 J/m², with a bare work function of 4.83 eV for Ni₂Si and C–Ni nearest across (its joined cell's furthest atom, of Si, moved 0.93 Å)"], "bonding": "shortest distance across 1.83 Å (C–Ni, the film's atom first); contacts within 1.17 times their covalent radii and 0.7 Å of both atoms' shortest: C–Ni 4.8 per nm² at 1.83–2.27 Å, Ta–Ni 22.2 per nm² at 2.42–3.39 Å, Ta–Si 11.6 per nm² at 2.81–3.19 Å", "structure": {"cell_A": [[-7.396, 0.0, 0.0], [-3.698, -13.992, 0.0], [0.0, 0.0, 35.84]], "symbols": "Ni Si Si Ni Ni Ni Ni Si Si Ni Ni Ni Ni Si Si Ni Ni Ni Ni Si Si Ni Ni Ni Ni Si Si Ni Ni Ni Ni Si Si Ni Ni Ni Ni Si Si Ni Ni Ni Ni Si Si Ni Ni Ni Ni Si Si Ni Ni Ni Ni Si Si Ni Ni Ni Ni Si Si Ni Ni Ni Ni Si Si Ni Ni Ni Ni Si Si Ni Ni Ni Ni Si Si Ni Ni Ni Ni Si Si Ni Ni Ni Ni Si Si Ni Ni Ni Ni Si Si Ni Ni Ni Ni Si Si Ni Ni Ni Ni Si Si Ni Ni Ni Ni Si Si Ni Ni Ni Ta C Ta Ta C Ta Ta C Ta Ta C Ta Ta C Ta Ta C Ta Ta C Ta Ta C Ta Ta C Ta Ta C Ta Ta C Ta Ta C Ta Ta C Ta Ta C Ta Ta C Ta Ta C Ta Ta C Ta Ta C Ta Ta C Ta Ta C Ta Ta C Ta Ta C Ta Ta C Ta Ta C Ta Ta C Ta Ta C Ta Ta C Ta Ta C Ta Ta C Ta Ta C Ta", "substrate_atoms": 120, "positions_from_the_learned_potential_A": [[-6.47, -6.54, 6.7], [-6.47, -4.26, 6.79], [-4.62, -0.71, 7.17], [-4.62, -3.01, 7.3], [-4.62, -5.38, 7.86], [-6.47, -1.56, 8.26], [-6.47, -3.95, 9.06], [-6.47, -6.25, 9.02], [-4.62, -2.74, 9.57], [-4.62, -0.44, 9.65], [-4.62, -5.03, 10.35], [-6.47, -2.03, 10.76], [-6.47, -6.58, 11.33], [-6.47, -4.3, 11.54], [-4.62, -0.8, 11.94], [-4.62, -3.08, 12.13], [-4.67, -5.5, 12.72], [-6.5, -1.41, 13.18], [-6.49, -3.95, 13.79], [-6.5, -6.26, 13.81], [-4.62, -2.76, 14.34], [-4.6, -0.42, 14.63], [-4.61, -4.98, 15.16], [-6.39, -2.07, 15.5], [-6.55, -6.58, 16.0], [-6.44, -4.29, 16.48], [-4.59, -1.09, 16.84], [-4.53, -3.38, 17.22], [-4.86, -5.75, 17.57], [-6.46, -2.05, 17.83], [-2.77, -6.54, 6.7], [-2.77, -4.26, 6.79], [-0.92, -0.71, 7.17], [-0.92, -3.01, 7.3], [-8.32, -5.38, 7.86], [-2.77, -1.56, 8.26], [-2.77, -3.95, 9.06], [-2.77, -6.25, 9.02], [-0.92, -2.74, 9.57], [-0.92, -0.44, 9.65], [-8.32, -5.03, 10.35], [-2.77, -2.03, 10.76], [-2.77, -6.58, 11.33], [-2.77, -4.3, 11.54], [-0.92, -0.8, 11.94], [-0.92, -3.08, 12.13], [-8.3, -5.51, 12.7], [-2.75, -1.42, 13.19], [-2.77, -3.96, 13.76], [-2.78, -6.28, 13.64], [-0.93, -2.71, 14.35], [-0.92, -0.46, 14.79], [-8.36, -5.04, 15.11], [-2.87, -2.12, 15.51], [-2.8, -6.69, 15.73], [-2.76, -4.56, 16.66], [-0.86, -0.86, 17.24], [-0.94, -3.09, 16.61], [-8.18, -5.31, 17.6], [-2.67, -2.02, 17.85], [-6.47, -13.54, 6.7], [-6.47, -11.26, 6.79], [-4.62, -7.71, 7.17], [-4.62, -10.01, 7.3], [-4.62, -12.38, 7.86], [-6.47, -8.55, 8.26], [-6.47, -10.94, 9.06], [-6.47, -13.25, 9.02], [-4.62, -9.73, 9.57], [-4.62, -7.44, 9.65], [-4.62, -12.03, 10.35], [-6.47, -9.02, 10.76], [-6.47, -13.58, 11.33], [-6.47, -11.29, 11.54], [-4.62, -7.79, 11.94], [-4.62, -10.08, 12.13], [-4.61, -12.57, 12.82], [-6.48, -8.58, 13.17], [-6.46, -10.98, 13.8], [-6.44, -13.2, 14.15], [-4.57, -9.76, 14.46], [-4.69, -7.48, 14.42], [-4.59, -11.9, 15.31], [-6.42, -9.26, 15.7], [-6.43, -13.75, 16.38], [-6.43, -11.52, 17.02], [-4.54, -7.86, 16.68], [-4.69, -10.01, 17.48], [-4.53, -12.65, 17.58], [-6.49, -8.1, 17.87], [-10.17, -13.54, 6.7], [-10.17, -11.26, 6.79], [-8.32, -7.71, 7.17], [-8.32, -10.01, 7.3], [-8.32, -12.38, 7.86], [-2.77, -8.55, 8.26], [-10.17, -10.94, 9.06], [-10.17, -13.25, 9.02], [-8.32, -9.73, 9.57], [-8.32, -7.44, 9.65], [-8.32, -12.03, 10.35], [-2.77, -9.02, 10.76], [-10.17, -13.58, 11.33], [-10.17, -11.29, 11.54], [-8.32, -7.79, 11.94], [-8.32, -10.08, 12.13], [-8.31, -12.57, 12.84], [-2.78, -8.59, 13.23], [-10.15, -10.99, 13.79], [-10.18, -13.21, 14.15], [-8.32, -9.8, 14.48], [-8.3, -7.53, 14.47], [-8.33, -11.91, 15.44], [-2.73, -9.36, 15.95], [-10.12, -13.7, 16.36], [-10.05, -11.37, 17.36], [-8.42, -7.8, 16.81], [-8.14, -10.12, 17.4], [-8.29, -12.95, 17.71], [-2.74, -6.81, 17.94], [-1.72, -3.75, 29.07], [-5.17, -1.18, 29.14], [-4.91, -3.3, 28.84], [-5.31, -1.1, 26.81], [-5.0, -3.25, 26.72], [-2.84, -3.06, 26.54], [-5.19, -3.1, 24.52], [-3.03, -2.91, 24.34], [-2.71, -5.05, 24.16], [-3.2, -2.77, 22.13], [-2.89, -4.91, 21.91], [-6.28, -2.38, 21.84], [-3.02, -4.77, 19.66], [-2.68, -6.97, 19.78], [-4.34, -2.01, 19.59], [-3.57, -6.08, 29.07], [-7.02, -3.51, 29.14], [-6.76, -5.63, 28.84], [-7.16, -3.44, 26.81], [-6.85, -5.58, 26.72], [-4.69, -5.39, 26.54], [-7.04, -5.43, 24.52], [-4.87, -5.24, 24.34], [-4.56, -7.39, 24.16], [-5.05, -5.1, 22.1], [-4.73, -7.24, 21.96], [-8.13, -4.72, 21.82], [-4.83, -7.17, 19.78], [-4.53, -9.3, 19.57], [-6.14, -4.37, 19.38], [-7.27, -1.42, 29.07], [-7.02, -12.84, 29.14], [-3.06, -0.96, 28.84], [-7.16, -12.76, 26.81], [-3.16, -0.91, 26.72], [-0.99, -0.73, 26.54], [-3.34, -0.77, 24.52], [-1.18, -0.58, 24.34], [-0.86, -2.72, 24.16], [-1.36, -0.44, 22.1], [-1.04, -2.58, 21.94], [-4.44, -0.03, 21.83], [-1.14, -2.5, 19.76], [-8.23, -4.65, 19.57], [-6.18, -13.69, 19.41], [-7.27, -10.75, 29.07], [-3.32, -8.18, 29.14], [-3.06, -10.29, 28.84], [-3.46, -8.1, 26.81], [-3.16, -10.24, 26.72], [-8.39, -10.06, 26.54], [-3.34, -10.1, 24.52], [-8.57, -9.91, 24.34], [-8.25, -12.05, 24.16], [-8.75, -9.74, 22.12], [-8.44, -11.89, 21.99], [-4.41, -9.38, 21.84], [-8.57, -11.72, 19.85], [-8.3, -13.86, 19.6], [-2.45, -9.09, 19.24], [-9.12, -13.08, 29.07], [-5.17, -10.51, 29.14], [-4.91, -12.62, 28.84], [-5.31, -10.43, 26.81], [-5.0, -12.57, 26.72], [-10.24, -12.39, 26.54], [-5.19, -12.43, 24.52], [-10.42, -12.24, 24.34], [-6.4, -0.39, 24.16], [-10.6, -12.11, 22.18], [-6.59, -0.24, 21.93], [-6.27, -11.73, 21.9], [-6.73, -0.09, 19.7], [-6.44, -2.26, 19.71], [-4.28, -11.39, 19.67], [-5.42, -8.41, 29.07], [-8.87, -5.85, 29.14], [-8.61, -7.96, 28.84], [-1.61, -5.77, 26.81], [-8.7, -7.91, 26.72], [-6.54, -7.73, 26.54], [-8.89, -7.76, 24.52], [-6.72, -7.57, 24.34], [-6.4, -9.72, 24.16], [-6.89, -7.44, 22.15], [-6.57, -9.58, 21.99], [-2.57, -7.05, 21.86], [-6.68, -9.55, 19.81], [-6.41, -11.63, 19.76], [-7.94, -6.8, 19.62]], "relaxed_positions_A": [[-6.47, -6.54, 6.7], [-6.47, -4.26, 6.79], [-4.62, -0.71, 7.17], [-4.62, -3.01, 7.3], [-4.62, -5.38, 7.86], [-6.47, -1.56, 8.26], [-6.47, -3.95, 9.06], [-6.47, -6.25, 9.02], [-4.62, -2.74, 9.57], [-4.62, -0.44, 9.65], [-4.62, -5.03, 10.35], [-6.47, -2.03, 10.76], [-6.47, -6.58, 11.33], [-6.47, -4.3, 11.54], [-4.62, -0.8, 11.94], [-4.62, -3.08, 12.13], [-4.67, -5.54, 12.75], [-6.5, -1.35, 13.22], [-6.49, -3.93, 13.76], [-6.5, -6.21, 13.94], [-4.63, -2.72, 14.3], [-4.59, -0.42, 14.68], [-4.64, -4.91, 15.22], [-6.36, -2.11, 15.54], [-6.57, -6.55, 16.1], [-6.44, -4.27, 16.58], [-4.61, -1.12, 16.87], [-4.5, -3.41, 17.42], [-4.89, -5.75, 17.67], [-6.45, -2.04, 17.91], [-2.77, -6.54, 6.7], [-2.77, -4.26, 6.79], [-0.92, -0.71, 7.17], [-0.92, -3.01, 7.3], [-8.32, -5.38, 7.86], [-2.77, -1.56, 8.26], [-2.77, -3.95, 9.06], [-2.77, -6.25, 9.02], [-0.92, -2.74, 9.57], [-0.92, -0.44, 9.65], [-8.32, -5.03, 10.35], [-2.77, -2.03, 10.76], [-2.77, -6.58, 11.33], [-2.77, -4.3, 11.54], [-0.92, -0.8, 11.94], [-0.92, -3.08, 12.13], [-8.29, -5.55, 12.73], [-2.74, -1.37, 13.23], [-2.78, -3.96, 13.74], [-2.77, -6.25, 13.72], [-0.94, -2.7, 14.38], [-0.92, -0.49, 14.88], [-8.35, -4.98, 15.15], [-2.91, -2.21, 15.57], [-2.81, -6.61, 15.82], [-2.75, -4.49, 16.68], [-0.84, -0.82, 17.36], [-0.93, -3.03, 16.65], [-8.22, -5.27, 17.67], [-2.67, -1.94, 17.89], [-6.47, -13.54, 6.7], [-6.47, -11.26, 6.79], [-4.62, -7.71, 7.17], [-4.62, -10.01, 7.3], [-4.62, -12.38, 7.86], [-6.47, -8.55, 8.26], [-6.47, -10.94, 9.06], [-6.47, -13.25, 9.02], [-4.62, -9.73, 9.57], [-4.62, -7.44, 9.65], [-4.62, -12.03, 10.35], [-6.47, -9.02, 10.76], [-6.47, -13.58, 11.33], [-6.47, -11.29, 11.54], [-4.62, -7.79, 11.94], [-4.62, -10.08, 12.13], [-4.62, -12.62, 12.86], [-6.48, -8.51, 13.2], [-6.46, -10.96, 13.8], [-6.43, -13.16, 14.25], [-4.58, -9.76, 14.46], [-4.68, -7.45, 14.48], [-4.61, -11.89, 15.34], [-6.42, -9.2, 15.71], [-6.43, -13.77, 16.43], [-6.43, -11.52, 17.01], [-4.56, -7.84, 16.75], [-4.68, -10.02, 17.48], [-4.51, -12.62, 17.62], [-6.5, -8.1, 17.92], [-10.17, -13.54, 6.7], [-10.17, -11.26, 6.79], [-8.32, -7.71, 7.17], [-8.32, -10.01, 7.3], [-8.32, -12.38, 7.86], [-2.77, -8.55, 8.26], [-10.17, -10.94, 9.06], [-10.17, -13.25, 9.02], [-8.32, -9.73, 9.57], [-8.32, -7.44, 9.65], [-8.32, -12.03, 10.35], [-2.77, -9.02, 10.76], [-10.17, -13.58, 11.33], [-10.17, -11.29, 11.54], [-8.32, -7.79, 11.94], [-8.32, -10.08, 12.13], [-8.31, -12.6, 12.88], [-2.78, -8.54, 13.24], [-10.15, -10.98, 13.8], [-10.18, -13.18, 14.24], [-8.32, -9.79, 14.48], [-8.31, -7.51, 14.54], [-8.33, -11.88, 15.49], [-2.71, -9.29, 15.96], [-10.12, -13.71, 16.41], [-10.01, -11.34, 17.47], [-8.45, -7.78, 16.88], [-8.1, -10.07, 17.46], [-8.29, -12.98, 17.77], [-2.78, -6.84, 18.03], [-1.74, -3.71, 29.14], [-5.2, -1.14, 29.2], [-4.93, -3.26, 28.91], [-5.34, -1.06, 26.87], [-5.03, -3.21, 26.78], [-2.87, -3.02, 26.61], [-5.22, -3.06, 24.59], [-3.05, -2.87, 24.41], [-2.73, -5.01, 24.23], [-3.2, -2.76, 22.2], [-2.9, -4.89, 21.99], [-6.29, -2.36, 21.92], [-3.02, -4.79, 19.73], [-2.68, -6.98, 19.85], [-4.33, -2.0, 19.65], [-3.59, -6.04, 29.14], [-7.04, -3.47, 29.2], [-6.78, -5.59, 28.91], [-7.18, -3.4, 26.87], [-6.88, -5.54, 26.78], [-4.71, -5.35, 26.61], [-7.06, -5.39, 24.59], [-4.9, -5.2, 24.41], [-4.58, -7.35, 24.23], [-5.06, -5.08, 22.17], [-4.73, -7.23, 22.04], [-8.13, -4.71, 21.9], [-4.82, -7.18, 19.85], [-4.54, -9.3, 19.63], [-6.16, -4.37, 19.47], [-7.29, -1.38, 29.14], [-7.04, -12.8, 29.2], [-3.08, -0.93, 28.91], [-7.18, -12.72, 26.87], [-3.18, -0.87, 26.78], [-1.02, -0.69, 26.61], [-3.37, -0.73, 24.59], [-1.2, -0.54, 24.41], [-0.88, -2.68, 24.23], [-1.36, -0.41, 22.16], [-1.05, -2.57, 22.02], [-4.43, -0.02, 21.91], [-1.15, -2.48, 19.82], [-8.26, -4.64, 19.63], [-6.17, -13.69, 19.48], [-7.29, -10.71, 29.14], [-3.35, -8.14, 29.2], [-3.08, -10.25, 28.91], [-3.49, -8.06, 26.87], [-3.18, -10.2, 26.78], [-8.41, -10.02, 26.61], [-3.37, -10.06, 24.59], [-8.6, -9.87, 24.41], [-8.28, -12.01, 24.23], [-8.76, -9.72, 22.2], [-8.44, -11.88, 22.06], [-4.4, -9.37, 21.93], [-8.56, -11.71, 19.91], [-8.3, -13.85, 19.66], [-2.43, -9.11, 19.4], [-9.14, -13.04, 29.14], [-5.2, -10.47, 29.2], [-4.93, -12.59, 28.91], [-5.34, -10.39, 26.87], [-5.03, -12.53, 26.78], [-10.26, -12.35, 26.61], [-5.22, -12.39, 24.59], [-10.44, -12.2, 24.41], [-6.43, -0.35, 24.23], [-10.59, -12.09, 22.24], [-6.59, -0.22, 22.0], [-6.28, -11.71, 21.97], [-6.72, -0.09, 19.77], [-6.44, -2.26, 19.77], [-4.31, -11.39, 19.71], [-5.44, -8.37, 29.14], [-8.89, -5.81, 29.2], [-8.63, -7.92, 28.91], [-1.64, -5.73, 26.87], [-8.73, -7.87, 26.78], [-6.56, -7.69, 26.61], [-8.91, -7.72, 24.59], [-6.75, -7.53, 24.41], [-6.43, -9.68, 24.23], [-6.88, -7.43, 22.22], [-6.57, -9.56, 22.07], [-2.58, -7.03, 21.92], [-6.67, -9.53, 19.88], [-6.42, -11.61, 19.82], [-7.95, -6.8, 19.66]], "largest_force_eV_per_A": 0.05}, "notes_on_the_results": {"warnings": ["The joined cell has rearranged, moving an atom of Ni in Ni₂Si by 1.6 Å, and another search could end elsewhere."]}, "run_times": ["structure search with the learned potential PET-MAD and D3 (210 atoms): 507 s on 16 vCPUs (AMD EPYC).", "r²SCAN+rVV10 relaxation of a slab in our DFT code, 7 runs (90 to 210 atoms): 80 to 950 s each on 16 vCPUs (AMD EPYC).", "r²SCAN+rVV10 single point of a slab in our DFT code, 7 runs (90 to 210 atoms): 75 to 697 s each on 16 vCPUs (AMD EPYC, Intel Xeon)."]}